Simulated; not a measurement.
{"material": "amorphous Ge₃₆As₂₂Te₄₂", "family": "selector and phase-change alloys", "design": {"base": "Te", "second": "Ge", "second_percent": 36, "third": "As", "third_percent": 22, "fourth": null, "fourth_percent": 0}, "nominal_atomic_percent": {"As": 22.0, "Ge": 36.0, "Te": 42.0}, "method": "One cell of this glass, which learned potentials quenched from the melt and DFT then relaxed. One cell's values scatter about the glass's. The melts were cooled under a load, which was chosen to bring six trial glasses near their measured densities. So fast a quench leaves more disorder than a real glass has, and the composition may really crystallise or unmix. VASP then calculated the cells in r²SCAN+rVV10 at one k-point, without spin. A cell counts as relaxed if no force is over 0.15 eV/Å. A learned potential proposes how the ions follow a strain or a field, and directions in which it slides are pinned. That can leave one cell's modulus a fifth too high. The moduli are Voigt's averages, an upper bound. Neighbours are counted within 0.4 Å of the sum of their covalent radii but not across four-membered rings, and their means are over the atoms. The mean bond length averages each kind of bond's median. The formation energy is from the elements' crystals and molecules, whose runs had their own cutoff and k-meshes, with no correction. The electrons' responses are plain r²SCAN's. The spectrum is of independent electrons on a finer mesh, with the empty bands raised by HSE06's shift. Tauc's line is fitted where α is 100,000 to 400,000 per cm. The index is at 1550 nm, from that spectrum alone. The index leaves out the defects' absorption, below the Tauc gap or under 0.25 eV in r²SCAN. A nearly gapless cell's index can be a fifth from the others'.", "check_against_measurements": {"summary": "Against measurements on chalcogenide films and glasses, this method's mean error, and its root-mean-square error in a change, were: density 3% low and 4% (32 cases, and 1 with no value); Young's modulus 14% low and 20% (32 cases); index 7% high and 11% (18 cases); dielectric constant κ 4% high and 24% (8 cases, and 2 with no value); Tauc gap 22% low and 29% (27 cases). Over amorphous materials of all sorts, they were 1% high and 2% for 50 bond lengths, and 1% high and 13% for 53 coordination numbers. Between like materials the Tauc gap did no better than predicting no change. There were too few cases to judge dielectric constant κ. No formation energy or thermal conductivity was compared.", "properties": {"density": {"bar": "met", "least_change_taken_as_resolved": "10%"}, "Young's modulus": {"bar": "missed, with an error in a change of 20%, against a bar of 13% and 44% for predicting no change", "least_change_taken_as_resolved": "22%"}, "refractive index": {"bar": "missed, with an error in a change of 11%, against a bar of 3.5% and 22% for predicting no change", "least_change_taken_as_resolved": "13%"}, "mean bond length": {"bar": "missed, with an error in a change of 2.7% among films, against a bar of 2% and 22% for predicting no change", "least_change_taken_as_resolved": "4%"}, "mean coordination number": {"bar": "missed, with an error in a change of 13% (15% among films), against a bar of 10% and 69% for predicting no change", "least_change_taken_as_resolved": "17%"}}, "failed": {"Tauc gap, between like materials": "an error in a change of 29%, against a bar of 9% and 24% for predicting no change"}}, "atoms_in_the_cell": {"As": 22, "Ge": 36, "Te": 42}, "density_g_per_cm3": 5.269, "youngs_modulus_gpa": 27.374, "mean_coordination": 2.94, "mean_bond_length_angstrom": 2.618, "formation_energy_ev_per_atom": 0.073, "refractive_index": 3.97, "tauc_gap_ev": 0.747, "bulk_modulus_gpa": 19.728, "shear_modulus_gpa": 10.788, "hse06_gap_between_levels_at_gamma_ev": 0.714, "failures": ["It gave no response to a field. The electrons didn't reach self-consistency."], "structure_from_the_learned_potential": {"cubic_cell_side_angstrom": 14.444, "positions_angstrom": {"As": [[1.252, 1.203, 13.878], [11.469, 1.273, 8.179], [6.35, 2.334, 11.597], [5.29, 1.717, 0.636], [9.387, 1.933, 7.073], [2.321, 7.148, 5.171], [14.301, 6.754, 5.149], [4.438, 4.502, 3.1], [12.102, 4.952, 8.124], [4.784, 13.309, 12.942], [13.752, 12.398, 0.903], [14.397, 9.251, 3.054], [12.479, 14.247, 6.437], [6.298, 6.146, 3.41], [7.626, 0.38, 7.954], [8.682, 12.693, 5.957], [12.749, 11.078, 11.607], [5.784, 9.475, 0.787], [5.604, 7.23, 5.544], [10.201, 10.8, 6.556], [0.199, 4.625, 3.894], [0.425, 10.184, 0.814]], "Ge": [[2.302, 5.752, 3.132], [0.685, 13.017, 2.876], [10.343, 14.377, 13.729], [3.624, 0.988, 13.423], [10.609, 13.776, 4.901], [4.117, 12.447, 10.738], [8.106, 11.516, 3.699], [13.712, 5.631, 12.352], [13.884, 11.346, 4.203], [11.935, 0.736, 1.631], [10.852, 14.354, 10.199], [9.896, 7.449, 14.323], [6.049, 11.12, 6.775], [1.481, 2.267, 1.724], [6.503, 5.523, 14.026], [0.997, 13.253, 13.827], [12.18, 12.03, 7.395], [4.78, 13.321, 6.686], [8.571, 11.225, 12.114], [0.186, 12.701, 11.516], [5.799, 8.761, 9.45], [6.791, 2.403, 9.151], [6.099, 7.914, 13.334], [4.762, 4.129, 0.664], [2.295, 4.897, 9.644], [14.304, 5.598, 7.314], [3.24, 12.826, 3.071], [8.214, 7.244, 8.259], [7.497, 11.127, 0.044], [11.549, 12.054, 9.739], [1.726, 12.486, 8.098], [12.99, 5.294, 2.172], [14.09, 6.433, 0.257], [10.011, 3.586, 13.41], [6.868, 5.511, 6.88], [10.141, 6.015, 5.32]], "Te": [[1.117, 7.35, 8.89], [7.813, 13.199, 1.591], [1.958, 10.923, 10.649], [3.993, 9.629, 7.658], [10.041, 1.354, 3.386], [2.47, 13.877, 5.573], [9.124, 3.621, 9.079], [5.079, 3.914, 7.901], [6.38, 11.319, 10.127], [8.385, 8.224, 12.124], [9.565, 10.465, 9.165], [8.279, 9.084, 1.652], [3.716, 2.695, 11.422], [8.724, 5.167, 0.898], [7.799, 4.318, 4.641], [2.141, 7.089, 0.834], [3.962, 14.402, 9.028], [14.136, 7.97, 11.227], [11.252, 7.029, 3.019], [12.291, 0.9, 12.116], [2.412, 9.493, 3.946], [1.506, 3.62, 7.334], [0.045, 14.243, 9.421], [11.12, 7.337, 7.717], [6.298, 0.759, 5.734], [12.329, 3.238, 0.595], [11.818, 3.836, 5.731], [0.117, 3.756, 10.834], [3.781, 1.08, 2.754], [11.048, 11.71, 13.555], [2.846, 4.714, 13.43], [3.177, 11.811, 14.339], [4.261, 7.971, 11.505], [12.872, 8.704, 14.26], [5.553, 11.04, 4.124], [7.214, 4.805, 11.63], [14.161, 0.979, 3.367], [11.111, 5.657, 12.043], [8.568, 14.217, 11.489], [7.924, 8.448, 5.808], [11.366, 11.609, 3.526], [14.252, 10.62, 6.73]]}}, "structure_relaxed_by_dft": {"cubic_cell_side_angstrom": 14.475, "positions_angstrom": {"As": [[1.303, 1.113, 13.978], [11.573, 1.308, 8.148], [6.329, 2.509, 11.618], [5.346, 1.679, 0.638], [9.418, 1.971, 7.158], [2.326, 7.018, 5.203], [14.328, 6.631, 5.142], [4.465, 4.551, 3.034], [12.136, 4.879, 8.085], [4.784, 13.235, 12.952], [13.76, 12.3, 0.874], [14.406, 9.18, 3.124], [12.531, 14.255, 6.433], [6.294, 6.245, 3.293], [7.621, 0.449, 8.094], [8.739, 12.779, 6.126], [12.702, 11.129, 11.684], [5.873, 9.4, 1.007], [5.63, 7.341, 5.463], [10.211, 10.802, 6.547], [0.277, 4.574, 3.769], [0.463, 10.126, 0.883]], "Ge": [[2.34, 5.788, 3.05], [0.583, 12.988, 2.891], [10.309, 0.044, 13.647], [3.671, 0.891, 13.495], [10.613, 13.817, 4.924], [4.125, 12.468, 10.7], [7.951, 11.712, 3.905], [13.754, 5.662, 12.259], [13.855, 11.292, 4.264], [11.886, 0.674, 1.582], [10.949, 14.433, 10.155], [9.968, 7.521, 14.434], [5.885, 11.156, 6.843], [1.483, 2.212, 1.775], [6.533, 5.535, 14.034], [1.014, 13.196, 13.87], [12.19, 12.044, 7.438], [4.699, 13.456, 6.75], [8.484, 11.183, 12.28], [0.081, 12.795, 11.562], [5.856, 8.743, 9.625], [6.809, 2.54, 9.165], [6.127, 7.966, 13.503], [4.798, 4.112, 0.622], [2.347, 4.817, 9.634], [14.36, 5.486, 7.318], [3.12, 12.939, 3.331], [8.401, 7.202, 8.206], [7.522, 11.094, 0.213], [11.52, 12.073, 9.777], [1.735, 12.442, 8.13], [13.101, 5.271, 2.069], [14.206, 6.427, 0.142], [10.167, 3.5, 13.414], [6.94, 5.581, 6.761], [10.148, 5.975, 5.259]], "Te": [[1.166, 7.273, 8.858], [7.91, 13.227, 1.69], [1.887, 10.96, 10.544], [3.999, 9.505, 7.76], [9.993, 1.317, 3.352], [2.423, 14.207, 5.583], [9.166, 3.694, 9.174], [5.126, 4.025, 7.825], [6.416, 11.42, 9.99], [8.416, 8.375, 12.236], [9.56, 10.449, 9.123], [8.386, 9.052, 1.806], [3.666, 2.627, 11.501], [8.792, 5.141, 0.802], [7.804, 4.38, 4.441], [2.195, 7.146, 0.763], [4.018, 0.07, 9.111], [14.177, 8.03, 11.149], [11.329, 6.932, 2.969], [12.416, 0.845, 12.152], [2.352, 9.41, 4.126], [1.572, 3.525, 7.337], [0.067, 14.256, 9.39], [11.23, 7.311, 7.731], [6.378, 0.766, 5.812], [12.438, 3.17, 0.536], [11.835, 3.815, 5.669], [0.101, 3.744, 10.808], [3.834, 1.085, 2.807], [10.958, 11.792, 13.612], [2.832, 4.677, 13.442], [3.142, 11.705, 14.28], [4.231, 8.339, 11.796], [12.97, 8.71, 14.226], [5.379, 11.23, 4.146], [6.855, 5.044, 11.5], [14.134, 0.937, 3.354], [11.158, 5.637, 12.064], [8.651, 0.012, 11.376], [7.997, 8.527, 5.783], [11.359, 11.648, 3.53], [14.267, 10.596, 6.788]]}}, "run_times": ["melt and quench on a learned NEP in LAMMPS, and an anneal on PET-MAD-S 1.6, 6 runs (100 atoms): 1,049 to 1,240 s each on 4 vCPUs (AMD EPYC).", "r²SCAN+rVV10 relaxation in VASP, 6 runs (100 atoms): 470 to 768 s each on 16 vCPUs (AMD EPYC, Intel Xeon).", "a step, with no result, 4 runs: 67 to 8,085 s each on 16 vCPUs (AMD EPYC, Intel Xeon).", "r²SCAN+rVV10 elastic constants in VASP, 6 runs (100 atoms): 683 to 1,609 s each on 16 vCPUs (AMD EPYC, Intel Xeon).", "HSE06 levels in VASP, 4 runs (100 atoms): 160 to 240 s each on 16 vCPUs (AMD EPYC, Intel Xeon).", "r²SCAN optical spectrum in VASP, 4 runs (100 atoms): 378 to 562 s each on 16 vCPUs (AMD EPYC, Intel Xeon)."]}